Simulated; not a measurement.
{"formula": "BiSe2", "space_group": "C2/m", "property": "point defect", "of": {"defect": "P on Se's site", "site": ["Se", "4i", 0.3903, 0, 0.9299]}, "method": {"name": "HSE06 supercell at one k-point, with the atoms held where r²SCAN+rVV10 left them after a search in PBEsol, and corrected for its size", "program": "VASP 6.6.1, with our DFT code for the band gap and the permittivities, our DFT code for the step to the valence-band top, and pydefect 0.10.1 for the correction", "known_error": "Only two deep acceptors' levels were checked, which were 0.06 and 0.13 eV deeper than measured. Any check of this hybrid's levels against measurement, here or in the notes, used r²SCAN's step from the supercell's highest filled level to the valence-band top. None was repeated with the hybrid's own step, which is used here. That step is calculated in our DFT code, and is taken to be the same in VASP."}, "notes": ["Charges from +3 to −1 were calculated, in a supercell of 48 atoms whose images lie 11.5 Å apart. There, at one mean-value k-point, away from Γ, VASP relaxed 19 defect structures with PBEsol, and then, with r²SCAN+rVV10, the best at each charge that the defect held. A relaxation stops, often at its first step in the second functional, once it is predicted to gain under 4 meV more in the first or 8 meV in the second, and that gain is counted. One that runs out of steps may have up to 50 meV left. The size correction (after Kumagai and Oba) uses a static permittivity of 13 to 93 by axis. Of two sites it is on the one that is lowest at a charge of −1, by 0.50 eV in PBEsol. Its other charges were started only there, and on another site its levels may differ.", "Only the nearest neighbours are listed, so longer bonds may be left out.", "The remaining notes are on the crystal's structure and ground state.", "The ground state's two gaps alone don't show whether spin–orbit coupling has inverted the bands.", "Without spin–orbit coupling, the gap in r²SCAN+rVV10 of a compound of Pb, Bi or Po can be far wider than the real one, as it is in PbTe and Bi₂Te₃.", "With spin–orbit coupling a gap in r²SCAN+rVV10 is usually too narrow, unless the bands are inverted, so it needn't be nearer the real one than the gap without."], "caution": "The crystal's structure or ground state is in some doubt; see the notes after the results.", "structure": {"cell": {"a": 11.213, "b": 4.103, "c": 8.035, "beta": 107.4}, "sites": [["Bi", "4i", 0.1013, 0, 0.3275], ["Se", "4i", 0.351, 0, 0.3911], ["Se", "4i", 0.3903, 0, 0.9299]], "relaxed_in": "r²SCAN+rVV10", "starting_structure": "a calculated one from the Alexandria database"}, "values": {"host_band_gap_eV": 1.03, "stable_charges": [3, -1], "transition_levels": [{"charges": "+3/-1", "above_valence_band_eV": null, "below_conduction_band_eV": null}]}, "ground_state": {"method": "r²SCAN+rVV10", "program": "our DFT code", "energy_above_hull_meV_per_atom": 37, "magnetic_order": "none"}, "notes_on_the_results": {"notes": ["VASP then ran HSE06 on six of the defect's structures and on the perfect cell, with the atoms held. Those are the states that were stable in r²SCAN or might become so, and the hybrid hasn't tested any other charge. The valence-band top is the perfect cell's highest level, moved by HSE06's own step from its k-point to the true top, and the gap of 1.0 eV is HSE06's by our DFT code. These values leave out spin–orbit coupling, which narrows the ground state's gap by 0.50 eV. The step from the perfect cell's highest filled level to the valence-band top is 0.32 eV, by two HSE06 runs in our DFT code on r²SCAN+rVV10's structures: the perfect supercell at its one k-point, and the crystal's own cell on a k-mesh. Having only one k-point shifts that level, usually downwards through the exact exchange, and counting the step from it cancels that error.", "As the Fermi level rises through the gap, the defect's charge goes from +3 to −1.", "At a charge of −1, it has 1 Se at 2.30 Å and 2 Bi at 2.73 Å, where Se had 1 Se at 2.38 Å and 1 Bi at 2.93 Å. At a charge of +3, it has 3 Se at 2.23 to 2.40 Å, where Se had 1 Se at 2.38 Å, and lies 1.9 Å off the site, and one Se atom has moved 2.1 Å towards the defect's site.", "With two or more holes, this defect may have a lower structure than the search found, since the atoms around it can then bond or move in more ways than were tried. So the values that this is likeliest to change aren't given, and the others are for the structures that were found.", "The remaining notes are on the crystal's structure and ground state.", "The crystal's relaxation moved far from the starting structure.", "The crystal's relaxation began in space group P-1 with 6 atoms in the primitive cell, and ended within 0.03 Å of the higher symmetry of space group C2/m.", "Another structure of this formula, one from the Materials Project in space group C2/m too but with its atoms arranged differently, lies 22 meV per atom below the crystal."]}, "run_times": {"this_property": ["Our DFT code, r²SCAN single point, 2 runs (6 atoms): 9 s (64 k-points) and 16 s (216 k-points) on 4 vCPUs (AMD EPYC).", "Our DFT code, r²SCAN single point with band energies (6 atoms, 160 k-points, bands at 371 k-points): 13 s on 16 vCPUs (AMD EPYC).", "Our DFT code, r²SCAN single point with band energies, 4 runs (6 atoms, 160 k-points): from 15 s (bands at 45 k-points) to 19 s (bands at 15 k-points) on 4 vCPUs (AMD EPYC), summing to 71 s.", "Our DFT code, HSE06 single point with band energies (6 atoms, 105 k-points, bands at 8 k-points): 3.0 min on 16 vCPUs (AMD EPYC).", "Our DFT code, r²SCAN single point with band energies (6 atoms, 120 k-points, bands at 4 k-points): 11 s on 4 vCPUs (AMD EPYC).", "Our DFT code, r²SCAN DFPT Γ-point phonons, permittivity and Born charges with their ground state (6 atoms, 160 k-points, 972-point k-mesh for the density and further k-points of its own for the field's response): 88 s on 16 vCPUs (AMD EPYC).", "pydefect, finite-size charge corrections, 30 runs: 2 to 3 s each on 4 vCPUs, summing to 67 s.", "Our DFT code, HSE06 single point of the perfect supercell for the step to the valence-band top (48 atoms, 1 k-point): 16 s on 16 vCPUs (Intel Xeon).", "Our DFT code, HSE06 single point with band edges for the step to the valence-band top (6 atoms, 140 k-points): 13 s on 16 vCPUs (Intel Xeon).", "Its runs, timed or not, include those on the perfect crystal, and the semilocal search for the defect's structures."]}}